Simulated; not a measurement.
{"formula": "PbTe", "space_group": "Fm-3m", "property": "pair of antisites", "of": {"defect": "Pb and Te on each other's sites", "charge": 0}, "method": {"name": "r²SCAN+rVV10 supercell, relaxed in a fixed cell", "program": "dft", "known_error": "It wasn't checked against measurement; in seven tests a larger cell changed it by up to 0.34 eV, and may change it by more where the two atoms aren't neighbours or leave their sites."}, "notes": ["Two nearby atoms of unlike elements, from among Pb and Te, were exchanged in a supercell of 64 atoms that repeats every 13.0 Å, and all atoms were relaxed in the fixed cell.", "Only the neutral defect was calculated, though in a crystal with a gap a charged one may cost less.", "The values leave out spin–orbit coupling.", "The remaining notes are on the crystal's structure and ground state.", "The ground state's two gaps alone don't show whether spin–orbit coupling has inverted the bands.", "Without spin–orbit coupling, the gap in r²SCAN+rVV10 of a compound of Pb, Bi or Po can be far wider than the real one, as it is in PbTe and Bi₂Te₃.", "With spin–orbit coupling a gap in r²SCAN+rVV10 is usually too narrow, unless the bands are inverted, so it needn't be nearer the real one than the gap without."], "values": {"energy_to_exchange_two_nearby_atoms_eV": 2.87}, "structure": {"cell": {"a": 6.492}, "sites": [["Pb", "4a", 0, 0, 0], ["Te", "4b", 0.5, 0.5, 0.5]], "relaxed_in": "r²SCAN+rVV10", "starting_structure": "a measured one from the Crystallography Open Database"}, "ground_state": {"method": "r²SCAN+rVV10", "program": "dft", "energy_above_hull_meV_per_atom": 0, "magnetic_order": "none"}, "notes_on_the_results": {"notes": ["The pair is Pb–Te (3.25 Å), whose exchange takes 2.87 eV.", "The mean distance to the atoms that were nearest to each site goes from 3.25 to 3.31 Å with Te on Pb's site and from 3.25 to 3.23 Å with Pb on Te's site. The only distance that shortens by 0.4 Å or more, to under 3.6 Å, is Pb–Te, from 3.25 to 2.83 Å.", "The crystal's gap in r²SCAN+rVV10 is 1.02 eV, and the swap leaves no level deep in it, and no free electrons or holes. Its empty levels lie down to about 0.2 eV under the conduction band.", "A learned potential (PET-OMat) gave DFT its first guess, and found no other low minimum by pushing the atoms around this pair, leaving aside any in which it goes back."]}, "run_times": {"this_property": ["The learned potential PET-OMat, relaxations of a supercell with an antisite pair (64 atoms, 1 defect position): 32 s on 16 vCPUs (Intel Xeon).", "r²SCAN+rVV10 relaxation in a fixed cell, 2 runs (64 atoms, 4 k-points): 3.5 min (4 steps) and 6.8 min (8 steps) on 16 vCPUs (Intel Xeon).", "r²SCAN+rVV10 single point, 3 runs (64 atoms): from 2.5 min to 5.7 min (both of those: 4 k-points, spin-polarised) on 16 vCPUs, summing to 11 min.", "r²SCAN+rVV10 single point, 2 runs (2 atoms): 3 s (128 k-points) and 4 s (864 k-points) on 4 vCPUs (Intel Xeon).", "Together these used 5.9 vCPU-hours.", "Its runs, timed or not, include those on the perfect crystal."]}}